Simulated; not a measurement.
{"formula": "SrInPaO5", "space_group": "C2/c", "property": "spin–orbit splittings at the band edges", "method": {"name": "r²SCAN with spin–orbit coupling", "program": "dft", "known_error": "In our tests on 11 semiconductors with no atom heavier than tellurium, r²SCAN's split-off energies were typically 5% under the measured ones (in Carrier and Wei, arXiv:cond-mat/0403409), while its gaps are usually too narrow, and its spin splittings have had only one test against measurement (Sakano et al., arXiv:1205.3005)."}, "notes": ["The bands, and so the gap, were made self-consistent with spin–orbit coupling, with no atom moved.", "The crystal has an inversion, which with time reversal keeps every level twofold, so no band's spins are split.", "Coordinates of k are in the reciprocal axes of the conventional cell.", "The remaining notes are on the crystal's structure and ground state.", "Few compounds of Pa have been made, so a missing competing phase is likelier than usual.", "Where empty 5f levels set the gap, that in r²SCAN can be far narrower than a hybrid functional's, and we haven't tested it against measurement.", "With spin–orbit coupling a gap in r²SCAN is usually too narrow, so it needn't be nearer the real one than the gap without."], "values": {"r²SCAN_gap_without_the_coupling_eV": 3.31, "r²SCAN_gap_with_the_coupling_eV": 3.1, "valence_top_at": "zone-boundary point k = (0, 1, 0)", "conduction_bottom_at": "Γ", "valence_spin_splitting_meV": 0, "valence_spin_splitting_coefficient_α_eV_Å": 0, "conduction_spin_splitting_meV": 0, "conduction_spin_splitting_coefficient_α_eV_Å": 0}, "structure": {"cell": {"a": 7.31, "b": 10.062, "c": 8.061, "beta": 113.85}, "sites": [["Sr", "4e", 0, 0.3283, 0.25], ["In", "4e", 0, 0.681, 0.25], ["Pa", "4a", 0, 0, 0], ["O", "4e", 0, 0.0799, 0.25], ["O", "8f", 0.1091, 0.2017, 0.6042], ["O", "8f", 0.1896, 0.4556, 0.9214]], "relaxed_in": "r²SCAN", "starting_structure": "a calculated one from the Alexandria database"}, "ground_state": {"method": "r²SCAN", "program": "dft", "energy_above_hull_meV_per_atom": 138, "magnetic_order": "none"}, "notes_on_the_results": {"notes": ["Without the coupling, the valence edge at the zone-boundary point k = (0, 1, 0) has three levels within 430 meV. With it, the second pair of levels there lies 308 meV lower than the first, and the third 718 meV lower. The closest fit to one threefold level has a split-off energy of 477 meV. That doesn't count as a value, since levels so far apart may be unrelated, and fit by chance.", "Without the coupling, the conduction edge isn't a threefold level that lies clear of the other bands, so it gets no split-off energy."]}, "run_times": {"this_property": ["r²SCAN+SOC single point with band energies (16 atoms, 45 k-points, with a search for the band edges over many further k-points): 19 s on 16 vCPUs (Intel Xeon)."]}}